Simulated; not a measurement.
{"formula": "Y4CoGa12", "space_group": "Im-3m", "property": "orbital make-up of the electronic states", "method": {"name": "r²SCAN, with Löwdin's projections of the states", "program": "our DFT code", "known_error": "In our tests on 61 crystals, our DFT code and VASP agreed within 0.05 eV on a centre and 1 point on a share nine times in ten, but another choice of orbitals often changes a share by 10 to 60% of itself, and typically moves a centre by 0.1 eV, or by 0.3 for an early metal's d and 0.7 for a metal's p."}, "notes": ["Our DFT code projects the states on free atoms' orbitals, made orthogonal by Löwdin's method, and our own script averages over energy, so counts and shares are approximate.", "A shell's centre is the mean energy of the middle 80% of its filled states, over all its element's atoms, and its marks are the means around their 10% and 90% points. Its count includes its share of the bonds, so a formally empty shell has one too.", "Energies are from the Fermi level, and states are counted down to −12 eV, or −17 for Y 4d, Ga 4s and Ga 4p. A shell may have gaps between its marks, so its centre is a mean and needn't be a level. Weight in a distant band can pull a mark far out, and the centre too.", "Densities of states are of both spins, and are converged to about 5%, except beside narrow peaks and in dips. Those at the Fermi level are averaged over about 0.1 eV, so beside a steep edge they take in its tail.", "The rest of the states lies in shells that aren't named, such as most elements' outer s, or in no orbital, as between the atoms. Most metals' empty p shells aren't projected on, so their neighbours' counts and shares take in part of that weight.", "The d shell of Y is wide enough to take in part of the neighbours' states, so its weight in the filled states and at the Fermi level can be too high.", "The remaining notes are on the crystal's structure and ground state.", "r²SCAN puts the magnetic metals Cr, Fe and Co too low in energy beside many of their compounds, so one that has been made can seem unstable, most of all where that element is among its competing phases."], "structure": {"cell": {"a": 8.515}, "sites": [["Y", "8c", 0.25, 0.25, 0.25], ["Co", "2a", 0, 0, 0], ["Ga", "12d", 0.25, 0, 0.5], ["Ga", "12e", 0.2837, 0, 0]], "relaxed_in": "r²SCAN", "starting_structure": "a calculated one from the Alexandria database"}, "values": {"filled_shells": {"Y 4d": {"electrons_per_atom": 2.4, "centre_eV": -2.7, "lower_mark_eV": -6.8, "upper_mark_eV": -0.5}, "Co 3d": {"electrons_per_atom": 8.0, "centre_eV": -1.49, "lower_mark_eV": -2.9, "upper_mark_eV": -0.5}, "Ga 4s": {"electrons_per_atom": 1.1, "centre_eV": -6.27, "lower_mark_eV": -9.6, "upper_mark_eV": -2.5}, "Ga 4p": {"electrons_per_atom": 2.0, "centre_eV": -3.27, "lower_mark_eV": -8.0, "upper_mark_eV": -0.8}}, "states_at_the_fermi_level_per_eV_per_atom": 0.27, "mean_states_per_eV_per_atom_in_ranges_from_the_fermi_level": {"−1.5 to 0 eV": 0.59, "−0.3 to 0 eV": 0.34, "0 to 0.3 eV": 0.21, "0 to 1.5 eV": 0.3}, "shares_at_the_fermi_level_percent": {"Ga 4p": 43, "Y 4d": 28, "Co 3d": 13, "Ga 4s": 12, "the rest": 3}, "states_at_the_fermi_level_per_eV_per_atom_of_its_element": {"Y 4d": 0.32, "Co 3d": 0.6, "Ga 4s": 0.045, "Ga 4p": 0.17}}, "ground_state": {"method": "r²SCAN", "program": "our DFT code", "energy_above_hull_meV_per_atom": 29, "magnetic_order": "none"}, "notes_on_the_results": {"notes": ["Within 1.5 eV of the Fermi level the density of states, per eV and atom and averaged over about 0.1 eV, is highest (1.34) at −1.45 eV. It stays above half of that from −1.63 to −1.23 eV, which reaches beyond those 1.5 eV. Within 1.5 eV of the Fermi level it is lowest (0.18) at +0.25 eV."]}, "run_times": {"this_property": ["Our DFT code, r²SCAN single point with density of states (17 atoms, 6×6×6 k-mesh, 11×11×11 k-mesh for the density of states): 21 s on 16 vCPUs (AMD EPYC)."]}}